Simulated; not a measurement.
{"formula": "Sr2ScIr4Ge3", "space_group": "P-4m2", "property": "electric field gradients and quadrupole couplings", "method": {"name": "r²SCAN", "program": "dft", "known_error": "These runs use's own PAW data, which differ from the ground state's."}, "notes": ["The gradients are for atoms at rest. Vzz is the tensor's principal value of largest size. A coupling is the size of eQVzz/h, for the isotope's tabulated quadrupole moment Q (Stone, IAEA, INDC(NDS)-0833, 2021). A site's number counts its element's sites in the structure's order.", "Spin–orbit coupling is left out, which can move the gradients at and beside Ir. In our tests it moved some heavy elements' by next to nothing, and Bi's in Bi₂Se₃ by over half."], "caution": "Some of these results are doubtful; see the notes after them.", "structure": {"cell": {"a": 4.206, "c": 10.929}, "sites": [["Sr", "2g", 0, 0.5, 0.2609], ["Sc", "1a", 0, 0, 0], ["Ir", "1c", 0.5, 0.5, 0.5], ["Ir", "1d", 0, 0, 0.5], ["Ir", "2g", 0, 0.5, 0.8571], ["Ge", "1b", 0.5, 0.5, 0], ["Ge", "2g", 0, 0.5, 0.6212]], "relaxed_in": "r²SCAN", "starting_structure": "a calculated one from the Alexandria database"}, "values": {"sites": {"Sr": {"Vzz_1e21_V_per_m2": 2.0, "asymmetry": 0.77, "isotope": "87Sr", "quadrupole_coupling_size_MHz": 14.8, "highest_NQR_line_MHz": 2.34}, "Sc": {"Vzz_1e21_V_per_m2": 1.65, "asymmetry": 0.0, "isotope": "45Sc", "quadrupole_coupling_size_MHz": 8.78, "highest_NQR_line_MHz": 1.88}, "Ir1": {"Vzz_1e21_V_per_m2": 16.4, "asymmetry": 0.0, "Vzz_axis": "along c", "isotope": "191Ir", "quadrupole_coupling_size_MHz": 324, "highest_NQR_line_MHz": 162}, "Ir2": {"Vzz_1e21_V_per_m2": 12.4, "asymmetry": 0.0, "Vzz_axis": "along c", "isotope": "191Ir", "quadrupole_coupling_size_MHz": 244, "highest_NQR_line_MHz": 122}, "Ir3": {"Vzz_1e21_V_per_m2": 33.9, "asymmetry": 0.68, "Vzz_axis": "at right angles to c", "isotope": "191Ir", "quadrupole_coupling_size_MHz": 670, "highest_NQR_line_MHz": 359}, "Ge1": {"Vzz_1e21_V_per_m2": -0.52, "asymmetry": 0.0, "isotope": "73Ge", "quadrupole_coupling_size_MHz": 2.46, "highest_NQR_line_MHz": 0.411}, "Ge2": {"Vzz_1e21_V_per_m2": -3.78, "asymmetry": 0.14, "isotope": "73Ge", "quadrupole_coupling_size_MHz": 17.9, "highest_NQR_line_MHz": 2.98}}}, "ground_state": {"method": "r²SCAN", "program": "dft", "energy_above_hull_meV_per_atom": 43, "magnetic_order": "none"}, "notes_on_the_results": {"notes": ["By Löwdin's projections in the DFT code, Ir1's d orbitals hold 8.10 electrons, and dxy + dx²−y² − (dxz + dyz)/2 − dz² is −0.23, with z along the axis of Vzz; Ir2's d orbitals hold 8.10 electrons, and dxy + dx²−y² − (dxz + dyz)/2 − dz² is −0.22, with z along the axis of Vzz; Ir3's d orbitals hold 8.22 electrons, and dxy + dx²−y² − (dxz + dyz)/2 − dz² is −0.13, with z along the axis of Vzz. These counts move charge from anions to cations, so they compare only between sites with like neighbours, and to about 0.03 electron. A positive imbalance makes Vzz more positive, but uneven p orbitals, which aren't counted, often outweigh it.", "The gradient at Ir1, Ir2 and Ir3 is less sure than the known error says.", "At Sr, Sc, Ge1 and Ge2, a coarser mesh of k-points may change the gradient by up to a quarter, or by 0.04 × 10²¹ V/m² where it is small."]}, "run_times": {"this_property": ["r²SCAN single point with electric field gradients (10 atoms, 1,960 k-points): 2.8 min on 4 vCPUs (Intel Xeon).", "r²SCAN single point with electric field gradients on a coarser k-mesh as a check (10 atoms, 968 k-points): 76 s on 4 vCPUs (Intel Xeon).", "r²SCAN single point (10 atoms, 432 k-points): 35 s on 4 vCPUs (AMD EPYC).", "Together these used 19 vCPU-minutes."]}}